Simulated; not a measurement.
{"formula": "Ga2SnGeS6", "space_group": "Fdd2", "property": "relaxed structure and ground state", "method": {"name": "vdW-DF2", "program": "VASP 6.6.1", "in_general": "The crystal is relaxed with density functional theory in VASP, a plane-wave PAW code, using vdW-DF2, a nonlocal van der Waals functional, with spin. DFT starts from a learned potential's guess (PET-MAD or PET-OMat) where that lies near the starting structure, and from the starting structure too where the guess goes far. A few collinear magnetic orders are tried wherever a moment survives, and the relaxation keeps the starting symmetry unless such an order lowers it. All this is at 0 K, for perfectly ordered crystals, without zero-point energy, spin–orbit coupling or a Hubbard U. VASP gives the energies, forces and stresses, and our own optimiser moves the atoms and the cell, with the stress corrected for the finite cutoff."}, "structure": {"cell": {"a": 7.511, "b": 47.291, "c": 11.981}, "sites": [["Ga", "16b", 0.005, 0.1846, 0], ["Ga", "16b", 0.0241, 0.1332, 0.2301], ["Sn", "16b", 0.0437, 0.3257, 0.0995], ["Ge", "8a", 0, 0, 0.3169], ["Ge", "8a", 0, 0, 0.8032], ["S", "16b", -0.0019, 0.0395, 0.2078], ["S", "16b", 0.0144, 0.3707, 0.9237], ["S", "16b", -0.0138, 0.1451, 0.892], ["S", "16b", 0.009, 0.2544, 0.1799], ["S", "16b", 0.0116, 0.039, 0.6869], ["S", "16b", 0.0942, 0.1798, 0.1855]], "relaxed_in": "vdW-DF2", "starting_structure": "a calculated one from the Materials Project", "before_relaxation": {"space_group": "Fdd2", "cell": {"a": 7.259, "b": 45.747, "c": 12.06}, "sites": [["Ga", "16b", 0.0099, 0.183, 0], ["Ga", "16b", 0.0344, 0.1339, 0.2278], ["Sn", "16b", 0.0325, 0.3236, 0.0823], ["Ge", "8a", 0, 0, 0.3041], ["Ge", "8a", 0, 0, 0.7956], ["S", "16b", 0.0023, 0.0402, 0.2004], ["S", "16b", 0.0024, 0.3684, 0.9187], ["S", "16b", 0.0046, 0.1435, 0.8942], ["S", "16b", 0.0065, 0.2548, 0.1655], ["S", "16b", 0.0135, 0.0392, 0.6837], ["S", "16b", 0.0911, 0.1813, 0.1804]]}}, "values": {"volume_Å3_per_atom": 26.6, "density_g_per_cm3": 3.27, "formation_energy_eV_per_atom": -0.545, "band_gap_eV": 0.83, "least_direct_gap_eV": 0.83, "magnetic_order": "none"}, "notes_on_the_results": {"notes": ["Relaxed Ga₂SnGeS₆: space group Fdd2, 40 atoms in the primitive cell, 26.60 Å³ per atom, 3.27 g/cm³", "Neighbours: Ga1 and Ga2 have 4 S at 2.27 to 2.42 Å [GaS₄ tetrahedron, angles 97 to 120°]. Sn has 5 S at 2.92 to 3.41 Å [1 more S at 3.51 Å]. Ge1 and Ge2 have 4 S at 2.28 to 2.38 Å [GeS₄ tetrahedron, angles 100 to 119°]. S1 and S5 have 1 Ge at 2.28 to 2.31 Å, 1 Ga at 2.34 to 2.42 Å (Ge–S–Ga 101 to 108°) and 1 Sn at 2.99 to 3.26 Å. S2 has 2 Ga at 2.35 Å (101° apart) and 2 Sn at 3.00 and 3.41 Å. S3 has 2 Ga at 2.27 and 2.33 Å (105° apart). S4 has 2 Ge at 2.37 and 2.38 Å (105° apart). S6 has 2 Ga at 2.33 Å (104° apart) and 1 Sn at 2.92 Å. The shortest Ga–Ga distance is 3.62 Å, Ga–Sn 3.63 Å, Ga–Ge 3.66 Å, Ge–Ge 3.76 Å and Sn–Ge 3.94 Å.", "DFT ends in this structure both from the starting structure and from a learned potential's guess.", "Formation energy: −0.545 eV per atom, from α-Ga (space group Cmce), grey Sn (space group Fd-3m), Ge (space group Fd-3m) and orthorhombic S₈ (space group Fddd).", "Magnetism: no moments survive from a start with parallel spins.", "Band gap (vdW-DF2): 0.83 eV, direct, at Γ."]}, "run_times": {"this_calculation": ["The learned potential PET-MAD, first guess at the structure, which DFT may not use (40 atoms): 12 s on 4 vCPUs (Intel Xeon).", "VASP, vdW-DF2 single point, 2 runs (40 atoms, 9 k-points, spin-polarised, light settings): 4.0 to 5.8 min each on 32 vCPUs.", "The learned potential PET-OMat, finite-difference Hessian to precondition DFT's relaxation, 3 runs (40 atoms): 11 to 16 s each on 4 vCPUs (AMD EPYC), summing to 41 s.", "VASP, vdW-DF2 relaxation, 3 runs (40 atoms): from 19 min (9 k-points, 6 steps) to 22 min (15 k-points, 6 steps) on 32 vCPUs (Intel Xeon), summing to 62 min.", "VASP, vdW-DF2 single point with band energies (40 atoms, 21 k-points, bands at 43 k-points): 18 min on 32 vCPUs (AMD EPYC).", "Together these used 48 vCPU-hours."]}}